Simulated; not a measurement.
{"formula": "Sc6ReO12", "space_group": "R-3", "property": "orbital make-up of the electronic states", "method": {"name": "r²SCAN, with Löwdin's projections of the states", "program": "our DFT code", "known_error": "In our tests on 61 crystals, our DFT code and VASP agreed within 0.05 eV on a centre and 1 point on a share nine times in ten, but another choice of orbitals often changes a share by 10 to 60% of itself, and typically moves a centre by 0.1 eV, or by 0.3 for an early metal's d and 0.7 for a metal's p."}, "notes": ["Our DFT code projects the states on free atoms' orbitals, made orthogonal by Löwdin's method, and our own script averages over energy, so counts and shares are approximate.", "A shell's centre is the mean energy of the middle 80% of its filled states, over all its element's atoms, and its marks are the means around their 10% and 90% points. Its count includes its share of the bonds, so a formally empty shell has one too.", "What a shell has below the lowest energy that is counted, as in the 2s bands of N, O and F, is left out, so its count can be short.", "Energies are from the valence-band top, and states are counted down to −12 eV. A shell may have gaps between its marks, so its centre is a mean and needn't be a level. Weight in a distant band can pull a mark far out, and the centre too.", "The shares of the highest filled and the lowest empty state are means over any states that are degenerate with them. Those within 0.3 eV can differ, since a flatter band nearby can outweigh that state.", "The rest of the states lies in shells that aren't named, such as most elements' outer s, or in no orbital, as between the atoms. Most metals' empty p shells aren't projected on, so their neighbours' counts and shares take in part of that weight.", "The d shell of Sc is wide enough to take in part of the neighbours' states, so its weight in the filled states can be too high.", "These states are calculated without spin–orbit coupling, which would split Re 5d.", "The remaining notes are on the crystal's structure and ground state.", "The magnetic orders were compared without spin–orbit coupling, which is strong on Re, and can change which is lowest.", "r²SCAN can choose the wrong magnetic order, or give one to a crystal that really has none."], "caution": "The crystal's structure or ground state is in some doubt; see the notes after the results.", "values": {"filled_shells": {"Sc 3d": {"electrons_per_atom": 1.2, "centre_eV": -4.42, "lower_mark_eV": -6.1, "upper_mark_eV": -2.9}, "Re 5d": {"electrons_per_atom": 4.0, "centre_eV": -6.05, "lower_mark_eV": -7.3, "upper_mark_eV": -0.8}, "O 2p": {"electrons_per_atom": 4.9, "centre_eV": -4.06, "lower_mark_eV": -6.4, "upper_mark_eV": -2.5}}, "shares_within_0.3_eV_of_the_valence_band_top_percent": {"Re 5d": 54, "O 2p": 36, "Sc 3d": 7, "the rest": 4}, "shares_within_0.3_eV_of_the_conduction_band_bottom_percent": {"Re 5d": 57, "O 2p": 33, "Sc 3d": 7, "the rest": 4}, "shares_of_the_highest_filled_state_percent": {"Re 5d": 54, "O 2p": 37, "Sc 3d": 6, "the rest": 4}, "shares_of_the_lowest_empty_state_percent": {"Re 5d": 58, "O 2p": 30, "Sc 3d": 8, "the rest": 4}}, "structure": {"cell": {"a": 9.25, "c": 8.698}, "sites": [["Sc", "18f", 0.0329, 0.2489, 0.6401], ["Re", "3a", 0, 0, 0], ["O", "18f", 0.0243, 0.1858, 0.8818], ["O", "18f", 0.0245, 0.217, 0.3945]], "relaxed_in": "r²SCAN", "starting_structure": "a calculated one from the Materials Project"}, "ground_state": {"method": "r²SCAN", "program": "our DFT code", "energy_above_hull_meV_per_atom": 14, "magnetic_order": "antiferromagnetic", "kind_of_order_is_decided_in_this_method": false}, "notes_on_the_results": {"notes": ["The remaining notes are on the crystal's structure and ground state.", "The magnetic order is undecided, since the lowest states are too close to rank with confidence.", "The gap depends on the order: in r²SCAN and on the same k-points, another state, with a net moment of 1.0 μB per formula unit, has a gap that is 0.15 eV narrower.", "Without a U, the gap in r²SCAN of a compound with moments on an open d shell can be several times too narrow."]}, "run_times": {"this_property": ["Our DFT code, r²SCAN single point with density of states (38 atoms, 4×4×4 k-mesh, 8×8×8 k-mesh for the density of states, spin-polarised): 58 s on 16 vCPUs (AMD EPYC)."]}}